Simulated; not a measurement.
{"formula": "Nb6RhPd", "space_group": "Pm-3", "property": "surface energy and work function", "of": {"face": "(1 1 1)", "terminations": ["Pd, with 3 Nb at 0.74 Å beneath it as cut", "3 Nb, with Rh at 0.75 Å beneath it as cut"]}, "method": {"name": "r²SCAN on a slab", "program": "dft", "known_error": "In our r²SCAN tests, work functions were 0.2 eV too low on average and up to 0.7 (37 faces of 16 crystals), and five elements' mean surface energies within 21% of measurement; compounds' are untested."}, "notes": ["The surface stress is rough: in our test on one face of a metal, it went from 0.8 to 1.9 N/m with the mesh and the thickness.", "The cut breaks 32.5 Nb–Nb (2.56 to 3.16 Å), 13.0 Nb–Pd (2.89 Å) and 13.0 Nb–Rh (2.88 Å) bonds per nm², for the two new faces together.", "The slab's two sides differ, so its energy and stress are their means, and any pair of numbers is in the order of the terminations.", "The slab is bare and stoichiometric. A learned potential (PET-OMat) chose its cut and starting positions, from which r²SCAN relaxed it, with its middle held. A reconstruction may have been missed, and no other thickness was tried."], "structure": {"cell": {"a": 5.16}, "sites": [["Nb", "6f", 0.2482, 0, 0.5], ["Rh", "1a", 0, 0, 0], ["Pd", "1b", 0.5, 0.5, 0.5]], "relaxed_in": "r²SCAN", "starting_structure": "a calculated one from the Materials Project", "slab": {"atoms": 32, "thickness_A": 11.9, "surface_cell": {"a": 7.3, "b": 7.3, "gamma": 60.0}}}, "values": {"mean_surface_energy_J_per_m2": 2.55, "work_function_eV": [3.8, 3.75], "mean_tensile_surface_stress_averaged_over_directions_N_per_m": 2.6, "outer_atoms_move_out_from_slab_middle_A": [{"Pd": -0.33}, {"Nb": -0.2}]}, "ground_state": {"method": "r²SCAN", "program": "dft", "energy_above_hull_meV_per_atom": 14, "magnetic_order": "none"}, "notes_on_the_results": {"notes": ["Another cut of this face gives 2.55 J/m²."]}, "run_times": {"this_property": ["The learned potential PET-OMat, first guess at the structure, which DFT may not use (8 atoms): 7 s on 4 vCPUs (AMD EPYC).", "The learned potential PET-OMat, screening and relaxations of candidate slabs, 3 runs (at most 112 atoms): from 40 s (1 face) to 2.6 min (9 faces) on 16 vCPUs (AMD EPYC), summing to 4.3 min.", "r²SCAN relaxation in a fixed cell, 7 runs (cell with vacuum): from 28 s (24 atoms, 35 k-points, 6 steps) to 7.5 min (64 atoms, 15 k-points, 7 steps) on 16 vCPUs, summing to 13 min.", "r²SCAN single point, 9 runs: from 23 s (32 atoms, 64 k-points, cell with vacuum) to 2.0 min (64 atoms, 40 k-points, cell with vacuum) on 16 vCPUs, summing to 7.8 min.", "r²SCAN single point, 3 runs (8 atoms): from 56 s (1,573 k-points) to 2.2 min (1,408 k-points) on 4 vCPUs (Intel Xeon), summing to 4.8 min.", "Together these used 6.9 vCPU-hours.", "These runs were for 7 cuts of its faces together."]}}